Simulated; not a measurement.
{"material": "amorphous SiO₂/largely crystalline HfO₂ with an oxide layer of 50% In and 50% Sc", "family": "dipole layers between amorphous silica and largely crystalline hafnia", "design": {"dopant": "In", "codopant": "Sc", "share": 50}, "added_cations_1e14_per_cm2": {"In": 3.63, "Sc": 3.63}, "method": "Learned potentials made this structure. NEP89 quenched the two films, and PET-MAD relaxed them, and then, with every mass set to 25 u, melted the middle of the stack at 5000 K, held it at 3200 K for 4.5 ps, cooled it to 1400 K in 9 ps and then to 100 K, and relaxed it. r²SCAN at 500 eV (PAW, Γ point, dipole correction) then relaxed it for up to 12 steps, towards 0.12 eV/Å. Atoms tagged 0 stayed where the potentials put them, and those tagged 2 moved as one body. The undoped stacks' and crystalline oxides' values were calculated beforehand in the DFT code, with the same PAW files. A threshold shift is the vacuum step of a blank, which is the same stack with a layer of HfO₂, less this stack's.", "check_against_measurements": "This method missed its check: for six elements, differences between mean shifts were 0.32 V off, where 0.25 was allowed and predicting no change gives 0.44. That supports a large change's direction, and not its size. The other quantities are unchecked. No measured shift was compared for In. Measured with Sc alone, in other stacks: −0.05 V for a whole film of its oxide, with fixed charge taken out (Adachi et al., ECS Transactions 11(4), 157, 2007).", "limits": "There is no silicon channel, gate metal or fixed charge, and the layer was put at the interface by hand. The potentials have no explicit long-range electrostatics. PET-MAD's energies favour large dipoles more than r²SCAN's do, so it probably exaggerates differences between layers. The slab's free faces can set its gap. The melt's height is fixed by an assumed volume for each oxide, which the added thickness mostly repeats.", "note": "This is one small glass. Its step scatters from glass to glass by 0.6 to 1.2 V, depending on the layer, so only the mean of many is a prediction. A state's shares are as the DFT code divides it among the atoms, and another division would give other shares.", "zero_of_the_shifts": "The blank only adds HfO₂ to HfO₂, which should shift nothing, yet its vacuum step lies 0.26 ± 0.05 V from that of the stack with no layer, for an unknown cause. So the zero of these shifts is unsure by about that much, and those from the blank were mostly more negative than the measured ones. This layer's mean shift is negative from the blank and positive from the stack with no layer, so the calculation doesn't show which way it moves a threshold.", "threshold_shift_of_all_cells_V": {"mean": -0.08, "standard_error": 0.066, "cells": 127, "mean_from_the_stack_with_no_layer": 0.192}, "r2SCAN": {"vacuum_step_hafnia_less_silica_eV": -1.767, "slab_gap_eV": 3.497, "highest_filled_state_shares": {"O": 0.95, "Si": 0.02, "Hf": 0.01, "In": 0.0, "Sc": 0.02}, "lowest_empty_state_shares": {"O": 0.53, "Si": 0.04, "Hf": 0.09, "In": 0.31, "Sc": 0.03}, "threshold_shift_V": 0.76, "largest_force_left_eV_per_angstrom": 0.084, "dopants": {"In": {"effective_coordination_number": 5.41, "oxygen_bond_angstrom": 2.184, "share_of_its_oxygens_on_Si": 0.53, "share_of_its_oxygens_on_Hf": 0.53}, "Sc": {"effective_coordination_number": 4.49, "oxygen_bond_angstrom": 2.042, "share_of_its_oxygens_on_Si": 0.56, "share_of_its_oxygens_on_Hf": 0.5}}, "Si_O_Si_bridges": 37, "oxygens_on_one_Si": 22, "O_O_bonds": 0}, "structure_from_the_learned_potentials": {"cell_angstrom": [10.5, 10.5, 28.0], "elements": "O Si O Si O O O O O O Si O Si O O O O Si O Si O O O Si O O Si O O O O Si Si Si O O Si O Si O O O O O O O Si Si Si O Si O Si Si O Si O O O O Si O Si Si O O O O O O Si O O Hf O O Hf Hf Hf Hf O Hf O O Hf O Hf Hf Hf Hf O Hf O O O Hf O O Hf Hf O O O O O O O O O O O Hf Hf O O O O O Hf O Hf Hf O Hf Hf O O O Hf O O O O O O O Hf O O O O O O O O In O O O O Sc Sc In O Sc O Sc O In O O O O In", "tags": "01110011101001001010010001100110000011100011000111010000011110111111101121121222211212222111122112211222212212121121222121121112222112111112121111111111111111111111", "positions_angstrom": [[3.092, 1.121, 7.384], [10.452, 7.629, 11.863], [5.49, 5.925, 9.253], [6.551, 10.453, 10.253], [2.183, 6.984, 5.593], [3.866, 6.94, 7.633], [1.396, 2.216, 9.294], [9.947, 1.172, 12.497], [0.065, 7.053, 10.353], [9.058, 6.115, 8.302], [3.67, 9.01, 13.308], [5.565, 9.463, 7.225], [1.804, 0.98, 8.349], [7.331, 5.952, 11.195], [3.583, 2.873, 5.57], [0.832, 9.074, 6.231], [7.005, 10.436, 11.778], [8.568, 6.41, 6.792], [2.081, 10.177, 9.246], [7.041, 9.083, 7.787], [3.903, 4.361, 7.867], [0.831, 6.842, 12.953], [1.005, 6.893, 7.904], [4.42, 4.039, 6.353], [9.868, 6.897, 5.902], [8.927, 7.5, 12.33], [4.863, 3.255, 14.728], [9.535, 0.22, 5.223], [8.294, 2.97, 7.852], [8.93, 2.883, 10.663], [0.4, 9.166, 11.918], [8.001, 0.454, 5.756], [0.483, 0.132, 5.958], [3.167, 1.306, 5.779], [6.786, 10.088, 5.018], [8.024, 4.979, 6.169], [3.395, 5.056, 11.444], [4.998, 4.968, 11.628], [7.555, 6.753, 12.592], [7.524, 7.674, 7.033], [7.779, 2.079, 5.577], [0.487, 0.898, 7.405], [7.058, 9.098, 9.394], [7.509, 5.749, 13.875], [7.997, 10.326, 7.285], [5.934, 3.531, 6.559], [3.774, 6.914, 5.989], [7.827, 2.7, 9.443], [1.375, 3.5, 10.209], [4.746, 10.088, 13.926], [7.532, 3.424, 6.501], [3.754, 7.598, 14.183], [3.947, 5.738, 8.74], [5.308, 9.598, 5.628], [4.627, 8.132, 5.277], [0.841, 7.464, 6.38], [4.285, 0.281, 5.211], [7.234, 1.224, 9.502], [3.536, 2.603, 13.933], [1.371, 4.935, 15.37], [9.683, 2.689, 12.1], [4.343, 5.45, 5.525], [0.039, 6.176, 9.019], [6.164, 5.128, 10.49], [6.671, 3.749, 9.855], [2.864, 7.051, 16.954], [0.623, 4.7, 9.416], [3.106, 6.103, 10.109], [2.664, 5.154, 12.864], [1.712, 0.873, 5.146], [6.5, 4.874, 17.895], [1.243, 1.478, 14.837], [3.685, 3.144, 20.976], [9.41, 6.745, 18.862], [4.864, 8.634, 18.645], [8.886, 8.391, 22.93], [1.159, 8.489, 17.309], [10.183, 3.14, 22.558], [2.271, 8.392, 21.457], [4.935, 3.14, 22.56], [6.406, 10.14, 21.168], [6.533, 1.337, 17.02], [7.145, 0.371, 15.381], [8.935, 6.639, 20.972], [6.603, 8.047, 17.805], [8.886, 1.393, 22.93], [10.182, 6.639, 22.558], [10.184, 10.139, 22.559], [7.52, 1.39, 21.454], [3.761, 2.911, 18.793], [2.535, 1.367, 19.414], [1.195, 4.672, 17.473], [10.114, 10.046, 16.931], [8.935, 10.139, 20.973], [3.637, 8.393, 22.933], [0.246, 10.234, 13.54], [6.41, 8.208, 15.83], [3.636, 4.897, 22.934], [2.27, 4.893, 21.458], [9.074, 10.218, 18.898], [4.862, 2.027, 15.911], [0.827, 4.89, 22.98], [3.636, 1.393, 22.933], [8.886, 4.892, 22.931], [1.158, 6.642, 21.169], [5.517, 3.636, 18.164], [8.936, 3.14, 20.972], [6.079, 8.389, 22.978], [8.507, 7.442, 17.2], [6.408, 3.14, 21.169], [9.453, 3.528, 13.485], [4.934, 10.139, 22.559], [1.946, 6.696, 14.54], [7.704, 4.887, 19.045], [6.078, 1.39, 22.981], [7.006, 5.174, 16.4], [1.157, 3.14, 21.171], [1.157, 10.142, 21.17], [7.521, 4.89, 21.455], [7.765, 1.465, 19.296], [2.27, 1.392, 21.458], [3.661, 6.837, 18.719], [0.493, 6.585, 17.579], [7.52, 8.391, 21.455], [3.579, 10.202, 18.843], [6.418, 7.827, 13.061], [10.278, 1.369, 18.815], [3.685, 10.141, 20.974], [4.934, 6.639, 22.558], [6.406, 6.64, 21.168], [3.686, 6.643, 20.974], [2.774, 4.922, 19.077], [10.341, 8.567, 19.011], [0.828, 8.39, 22.982], [6.3, 3.085, 14.043], [7.417, 10.008, 17.673], [9.089, 3.054, 18.685], [4.913, 1.108, 18.391], [8.99, 9.534, 14.108], [0.828, 1.39, 22.982], [7.803, 8.26, 19.45], [6.078, 4.889, 22.98], [5.6, 6.233, 18.24], [2.46, 2.981, 17.309], [0.9, 8.188, 15.353], [0.898, 1.405, 16.988], [10.277, 4.752, 19.037], [2.474, 10.265, 17.069], [2.908, 3.724, 10.653], [10.348, 3.273, 17.002], [6.799, 9.845, 13.58], [8.459, 9.25, 15.933], [1.582, 3.476, 13.858], [7.896, 2.766, 16.934], [3.587, 9.177, 9.896], [4.959, 10.472, 10.025], [3.325, 0.816, 14.948], [2.415, 8.409, 19.249], [5.694, 6.511, 14.803], [3.601, 8.664, 11.763], [2.339, 9.874, 13.785], [0.707, 3.28, 11.722], [4.523, 4.797, 15.129], [7.947, 3.928, 14.912]]}, "structure_after_r2SCAN": {"cell_angstrom": [10.5, 10.5, 28.0], "elements": "O Si O Si O O O O O O Si O Si O O O O Si O Si O O O Si O O Si O O O O Si Si Si O O Si O Si O O O O O O O Si Si Si O Si O Si Si O Si O O O O Si O Si Si O O O O O O Si O O Hf O O Hf Hf Hf Hf O Hf O O Hf O Hf Hf Hf Hf O Hf O O O Hf O O Hf Hf O O O O O O O O O O O Hf Hf O O O O O Hf O Hf Hf O Hf Hf O O O Hf O O O O O O O Hf O O O O O O O O In O O O O Sc Sc In O Sc O Sc O In O O O O In", "tags": "01110011101001001010010001100110000011100011000111010000011110111111101121121222211212222111122112211222212212121121222121121112222112111112121111111111111111111111", "positions_angstrom": [[3.092, 1.121, 7.384], [10.31, 7.621, 11.754], [5.483, 5.914, 9.249], [6.468, 10.477, 10.163], [2.183, 6.984, 5.593], [3.866, 6.94, 7.633], [1.433, 2.165, 9.347], [9.916, 1.16, 12.31], [0.115, 6.92, 10.342], [9.058, 6.115, 8.302], [3.575, 9.084, 13.072], [5.565, 9.463, 7.225], [1.804, 0.98, 8.349], [7.356, 5.762, 11.129], [3.583, 2.873, 5.57], [0.832, 9.074, 6.231], [6.918, 10.534, 11.682], [8.568, 6.41, 6.792], [2.046, 10.115, 9.158], [7.041, 9.083, 7.787], [3.903, 4.361, 7.867], [0.432, 6.784, 12.973], [1.005, 6.893, 7.904], [4.42, 4.039, 6.353], [9.868, 6.897, 5.902], [8.719, 7.704, 11.92], [4.736, 3.402, 14.433], [9.535, 0.22, 5.223], [8.294, 2.97, 7.852], [8.84, 2.911, 10.577], [0.393, 9.113, 11.798], [8.001, 0.454, 5.756], [0.483, 0.132, 5.958], [3.167, 1.306, 5.779], [6.786, 10.088, 5.018], [8.024, 4.979, 6.169], [3.33, 5.147, 11.392], [4.929, 5.015, 11.611], [7.501, 6.797, 12.371], [7.524, 7.674, 7.033], [7.779, 2.079, 5.577], [0.487, 0.898, 7.405], [7.003, 9.086, 9.388], [7.602, 5.938, 13.749], [7.997, 10.326, 7.285], [5.934, 3.531, 6.559], [3.774, 6.914, 5.989], [7.742, 2.68, 9.389], [1.372, 3.51, 10.151], [4.652, 10.163, 13.681], [7.532, 3.424, 6.501], [3.606, 7.709, 13.994], [3.947, 5.738, 8.74], [5.308, 9.598, 5.628], [4.627, 8.132, 5.277], [0.841, 7.464, 6.38], [4.285, 0.281, 5.211], [7.189, 1.197, 9.386], [3.405, 2.76, 13.64], [1.222, 5.028, 15.167], [9.617, 2.677, 11.974], [4.343, 5.45, 5.525], [0.047, 6.129, 8.973], [6.105, 5.046, 10.464], [6.512, 3.646, 9.805], [2.643, 7.092, 16.628], [0.639, 4.637, 9.26], [3.07, 6.144, 10.051], [2.518, 5.355, 12.746], [1.712, 0.873, 5.146], [6.284, 5.003, 17.602], [1.153, 1.555, 14.614], [3.459, 3.259, 20.634], [9.204, 6.873, 18.544], [4.642, 8.743, 18.237], [8.659, 8.506, 22.588], [0.959, 8.632, 17.027], [9.956, 3.255, 22.216], [2.045, 8.507, 21.116], [4.708, 3.255, 22.218], [6.18, 10.255, 20.826], [6.379, 1.458, 16.718], [7.043, 0.508, 15.1], [8.708, 6.754, 20.631], [6.4, 8.163, 17.442], [8.659, 1.508, 22.588], [9.956, 6.754, 22.216], [9.957, 10.254, 22.217], [7.293, 1.505, 21.113], [3.571, 3.022, 18.471], [2.328, 1.482, 19.073], [1.008, 4.808, 17.213], [9.941, 10.175, 16.667], [8.708, 10.254, 20.631], [3.41, 8.508, 22.592], [0.18, 10.207, 13.377], [6.281, 8.366, 15.459], [3.41, 5.012, 22.592], [2.044, 5.008, 21.117], [8.872, 10.346, 18.58], [4.749, 2.153, 15.587], [0.6, 5.005, 22.639], [3.41, 1.508, 22.591], [8.66, 5.007, 22.589], [0.931, 6.757, 20.828], [5.32, 3.754, 17.854], [8.71, 3.255, 20.63], [5.853, 8.504, 22.636], [8.324, 7.57, 16.876], [6.181, 3.255, 20.828], [9.386, 3.502, 13.362], [4.707, 10.254, 22.218], [1.816, 6.788, 14.367], [7.477, 5.001, 18.756], [5.852, 1.505, 22.639], [6.823, 5.332, 16.134], [0.931, 3.255, 20.829], [0.931, 10.257, 20.828], [7.294, 5.005, 21.113], [7.547, 1.586, 18.95], [2.043, 1.506, 21.117], [3.458, 6.952, 18.389], [0.278, 6.723, 17.246], [7.293, 8.506, 21.113], [3.402, 10.323, 18.513], [6.248, 7.776, 12.751], [10.07, 1.497, 18.527], [3.459, 10.256, 20.633], [4.707, 6.754, 22.217], [6.18, 6.755, 20.826], [3.46, 6.758, 20.632], [2.555, 5.04, 18.777], [10.13, 8.688, 18.726], [0.602, 8.506, 22.64], [6.18, 3.306, 13.752], [7.209, 10.11, 17.38], [8.893, 3.186, 18.378], [4.715, 1.227, 18.056], [8.862, 9.531, 13.856], [0.602, 1.504, 22.64], [7.567, 8.346, 19.108], [5.852, 5.004, 22.638], [5.385, 6.357, 17.945], [2.292, 3.114, 16.993], [0.794, 8.448, 15.048], [0.758, 1.531, 16.718], [10.06, 4.894, 18.743], [2.292, 10.366, 16.788], [2.875, 3.774, 10.656], [10.178, 3.387, 16.728], [6.673, 9.831, 13.412], [8.331, 9.336, 15.665], [1.409, 3.574, 13.683], [7.716, 2.918, 16.637], [3.592, 9.137, 9.69], [4.888, 10.505, 9.904], [3.223, 0.954, 14.614], [2.214, 8.521, 18.916], [5.6, 6.575, 14.497], [3.549, 8.644, 11.556], [2.276, 10.009, 13.49], [0.624, 3.336, 11.619], [4.374, 4.927, 14.882], [7.851, 4.048, 14.682]]}, "run_times": ["melt and quench of 2 cells with the learned potential PET-MAD, 64 runs (164 atoms): 2,557 to 7,213 s each on 4 vCPUs (AMD EPYC, Intel Xeon).", "r²SCAN relaxation, 128 runs (164 atoms): 101 to 719 s each on 16 vCPUs (AMD EPYC, Intel Xeon).", "HSE06 single point, 4 runs (164 atoms): 594 to 761 s each on 16 vCPUs (AMD EPYC, Intel Xeon)."]}